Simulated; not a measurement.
{"formula": "Y2Sc2CSb2", "space_group": "I4/mmm", "property": "magnetic ordering temperature, exchange couplings and magnons", "method": {"name": "r²SCAN linear response, with a classical Monte Carlo", "program": "The DFT code and UppASD 6.0.2"}, "notes": ["The spins are turned slightly, with all the electrons free to relax, and the energy is mapped on E = −Σ J e·e over pairs of unit vectors, so a positive J favours parallel spins.", "The Curie–Weiss temperature is much rougher than an ordering temperature, and can have the wrong sign where couplings compete.", "A coupling's neighbours are the number of such pairs that an atom of its first site has, on average.", "The values leave out spin–orbit coupling."], "caution": "Some of these results are doubtful; see the notes after them.", "structure": {"cell": {"a": 4.486, "c": 15.729}, "sites": [["Y", "4e", 0, 0, 0.161], ["Sc", "4c", 0, 0.5, 0], ["C", "2a", 0, 0, 0], ["Sb", "4e", 0, 0, 0.3622]], "relaxed_in": "r²SCAN", "starting_structure": "a calculated one from the Alexandria database"}, "values": {"curie_temperature_K": 131, "mean_field_temperature_K": 170, "curie_weiss_temperature_K": 170, "model_keeps_the_order": true, "magnon_bandwidth_meV": 356, "mean_spins_with_what_they_induce_μB": {"Y": 0.26, "Sc": 0.36}, "chief_couplings": [{"pair": "Sc–Sc", "distance_Å": 3.17, "neighbours": 4, "J_meV": 2.21}, {"pair": "Sc–Sc", "distance_Å": 4.49, "neighbours": 2, "J_meV": 3.88}, {"pair": "Sc–Sc", "distance_Å": 4.49, "neighbours": 2, "J_meV": 2.41}, {"pair": "Sc–Sc", "distance_Å": 7.86, "neighbours": 2, "J_meV": 1.16}, {"pair": "Y–Sc", "distance_Å": 3.38, "neighbours": 4, "J_meV": 3.7}, {"pair": "Y–Sc", "distance_Å": 5.62, "neighbours": 8, "J_meV": 0.78}, {"pair": "Y–Sc", "distance_Å": 5.78, "neighbours": 4, "J_meV": 1.59}, {"pair": "Y–Y", "distance_Å": 4.23, "neighbours": 4, "J_meV": 2.68}]}, "ground_state": {"method": "r²SCAN", "program": "dft", "energy_above_hull_meV_per_atom": 0, "magnetic_order": "ferromagnetic"}, "notes_on_the_results": {"notes": ["No d or f shell in it has a moment of over 0.25 μB, so the model takes the atoms with the largest moments for its spins. Such moments needn't act as rigid spins, so its temperatures may be far off.", "In this calculation it is a metal.", "All of one atom's couplings add up to: Y +33.3, Sc +51.6 meV. The model fades them out between 12 and 24 Å, and each sum is of the faded ones, though the chief couplings are given whole.", "In the model this order is stable against every small turn, so no spiral, canting or other order lies lower.", "Moments this small change their size as they turn, which the model leaves out, so the temperatures may be wrong by a factor of two or more.", "The magnons are from linear spin-wave theory without anisotropy, and the stiffness D of ħω = Dq² is 291 meV Å², the geometric mean of three principal values that run from 150 to 1000. That is an exchange stiffness A of 0.91 pJ/m. But the long waves depend too much on distant couplings for that to be given as a value. The higher magnons would be broadened by the electrons' spin flips. The model holds these small moments at a fixed size, so its magnons may be far off.", "The response is on a k-mesh of 576 points, with a smearing of 0.1 eV.", "A metal's distant couplings converge slowly. In our test on 142 metals of up to 16 atoms, by the force theorem, a k-mesh 1.5 times as fine, with the couplings faded out by 36 Å, changed the mean-field temperature by a median 1%. It changed those stiffnesses and magnon speeds that we would give as values by a median 3%, and one in ten by over 14%, and it reversed the order's stability against small turns in 9 of the metals.", "The remaining notes are on the crystal's structure and ground state.", "DFT often gives a metal weak moments that the real one lacks, so this one's may not be real."]}, "run_times": {"this_property": ["r²SCAN single point (7 atoms, 100 k-points, spin-polarised, light settings): 8 s on 4 vCPUs (AMD EPYC).", "r²SCAN single point with exchange couplings (7 atoms, 576 k-points, spin-polarised): 4.6 min on 8 vCPUs (Intel Xeon).", "UppASD, classical Heisenberg Monte Carlo temperature scan with the model's ground state and spin waves (4 spins and 2,887 couplings per cell, supercells of some thousands of spins): 4.3 min on 4 vCPUs (AMD EPYC).", "Together these used 55 vCPU-minutes."]}}